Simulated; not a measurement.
{"formula": "AgBiS2", "space_group": "R-3m", "property": "spin–orbit splittings at the band edges", "method": {"name": "r²SCAN with spin–orbit coupling", "program": "dft", "known_error": "In our tests on 11 semiconductors with no atom heavier than tellurium, r²SCAN's split-off energies were typically 5% under the measured ones (in Carrier and Wei, arXiv:cond-mat/0403409), while its gaps are usually too narrow, and its spin splittings have had only one test against measurement (Sakano et al., arXiv:1205.3005)."}, "notes": ["The bands, and so the gap, were made self-consistent with spin–orbit coupling, with no atom moved.", "The crystal has an inversion, which with time reversal keeps every level twofold, so no band's spins are split.", "Coordinates of k are in the reciprocal axes of the conventional cell.", "The remaining notes are on the crystal's structure and ground state.", "A measured crystal that otherwise matches it is reported with a distortion to a lower symmetry, which the calculated one lacks.", "r²SCAN puts Cu's and Ag's filled d levels too high, so such a compound's gap is typically 0.6 to 1.1 eV too narrow, and can close.", "With spin–orbit coupling a gap in r²SCAN is usually too narrow, so it needn't be nearer the real one than the gap without."], "values": {"r²SCAN_gap_without_the_coupling_eV": 0.78, "r²SCAN_gap_with_the_coupling_eV": 0.37, "valence_top_at": "near k = (0.22, 0.22, 0)", "conduction_bottom_at": "Γ", "valence_spin_splitting_meV": 0, "valence_spin_splitting_coefficient_α_eV_Å": 0, "conduction_spin_splitting_meV": 0, "conduction_spin_splitting_coefficient_α_eV_Å": 0}, "measured": ["Measured on AgBiS2 (alloy, Fm-3m): band gap 0.79 eV (photothermal deflection spectroscopy).", "Measured on AgBiS2 (phase not stated): band gap 0.9 eV (reflectivity).", "Measured on AgBiS2 (cubic distorted rocksalt, Fm-3m): optical gap 0.9 eV (bulk)."], "structure": {"cell": {"a": 4.027, "c": 19.013}, "sites": [["Ag", "3a", 0, 0, 0], ["Bi", "3b", 0, 0, 0.5], ["S", "6c", 0, 0, 0.2525]], "relaxed_in": "r²SCAN", "starting_structure": "a calculated one from the Materials Project"}, "ground_state": {"method": "r²SCAN", "program": "dft", "energy_above_hull_meV_per_atom": 10, "magnetic_order": "none"}, "notes_on_the_results": {"notes": ["Without the coupling, neither edge is a threefold level that lies clear of the other bands, so no split-off energy is given.", "The remaining notes are on the crystal's structure and ground state.", "The crystal lies 10 meV per atom above another structure of this formula, one from our own calculations in space group P3_121."]}, "run_times": {"this_property": ["r²SCAN+SOC single point with band energies (4 atoms, 196 k-points, with a search for the band edges): 23 s on 16 vCPUs (Intel Xeon)."]}}